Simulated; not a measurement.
{"formula": "Y3Pt4Ge4", "space_group": "Immm", "property": "relaxed structure and formation energy", "method": {"name": "r²SCAN", "program": "our DFT code", "known_error": "On alloys and other crystals with few anions or none in our tests, it missed measured formation enthalpies by 0.05 eV per atom and volumes by 1.5% on average. Its competing phases and elements may have used any of our builds. Put on one zero, their energies agreed within 0.13 meV per atom in nine of ten, but about one magnetic run in fifty ended in another state."}, "notes": ["A learned potential took the relaxation's first steps, and DFT finished it. No distortion of lower symmetry was looked for, except any that an order of spins or orbitals brings, so the crystal may be unstable against one.", "The values with spin–orbit coupling rest on a further run, with no atom moved. All the others leave it out. In our tests on six compounds, our DFT code and VASP differed by 0.01 eV per atom on average in the coupling's effect on the formation energy.", "The hull is built from a list of measured and predicted phases of these elements, in the same method. Most of those were relaxed by a learned potential and then loosely by DFT, which in a few left the potential's cell as it was.", "In our tests the cohesive energies of 22 transition metals missed by 0.4 eV per atom on average, and a compound carries its elements' errors in proportion.", "The states at the Fermi level are averaged over about 0.1 eV.", "A label such as Y1 counts that element's sites, in the structure's order.", "The formation energy is relative to hcp Y (ferromagnetic in r²SCAN, unlike the real metal; the moments lower that metal by about 40 meV per Y atom), fcc Pt and diamond Ge.", "Our list of phases has no other structure of this formula, so none was compared."], "values": {"formation_energy_eV_per_atom": -1.061, "energy_above_hull_meV_per_atom": 46, "cohesive_energy_eV_per_atom": 5.66, "band_gap_eV": 0.0, "states_at_fermi_level_per_eV_per_atom": 0.34, "unenhanced_sommerfeld_coefficient_mJ_per_K2_per_mol_of_atoms": 0.81, "density_g_per_cm3": 10.86, "volume_Å3_per_atom": 18.59, "magnetic_order": "none", "formation_energy_with_spin_orbit_eV_per_atom": -1.043, "band_gap_with_spin_orbit_eV": 0.0, "states_at_fermi_level_with_spin_orbit_per_eV_per_atom": 0.33, "dimensions_of_bonding": 3, "is_polar": false, "nearest_neighbours_Å": {"Pt–Ge": 2.52, "Y–Ge": 2.98}, "neighbours": {"Y1": "6 Ge at 3.05 Å and 8 Pt at 3.48 Å", "Y2": "6 Ge (2 at 2.98 and 4 at 3.02 Å), 6 Pt (4 at 3.04 and 2 at 3.13 Å) and 1 Y at 3.47 Å", "Pt": "4 Ge (1 at 2.52, 1 at 2.57 and 2 at 2.61 Å), 3 Pt (1 at 2.86 and 2 at 3.06 Å) and 5 Y (2 at 3.04, 1 at 3.13 and 2 at 3.48 Å)", "Ge1": "2 Pt at 2.52 Å, 1 Ge at 2.64 Å and 6 Y (4 at 3.02 and 2 at 3.05 Å)", "Ge2": "6 Pt (2 at 2.57 and 4 at 2.61 Å) and 3 Y (2 at 2.98 and 1 at 3.05 Å)"}, "lowest_mixture_of_other_formulas": [{"formula": "YPtGe", "space_group": "Pmmn", "share_of_atoms": 0.545, "formation_energy_eV_per_atom": -1.237, "structure_is_by_analogy": true}, {"formula": "YPt2Ge2", "space_group": "P2_1/c", "share_of_atoms": 0.455, "formation_energy_eV_per_atom": -0.951, "structure_is_by_analogy": true}], "energy_above_that_mixture_meV_per_atom": 46}, "structure": {"cell": {"a": 4.179, "b": 7.081, "c": 13.822}, "sites": [["Y", "2a", 0, 0, 0], ["Y", "4j", 0.5, 0, 0.3744], ["Pt", "8l", 0, 0.2984, 0.3267], ["Ge", "4h", 0, 0.1867, 0.5], ["Ge", "4i", 0, 0, 0.2204]], "relaxed_in": "r²SCAN", "before_relaxation": {"source": "a calculated one from the Alexandria database", "space_group": "Immm", "cell": {"a": 4.202, "b": 7.133, "c": 13.91}, "sites": [["Y", "2a", 0, 0, 0], ["Y", "4j", 0.5, 0, 0.3749], ["Pt", "8l", 0, 0.2979, 0.3266], ["Ge", "4h", 0, 0.1875, 0.5], ["Ge", "4i", 0, 0, 0.2198]]}}, "notes_on_the_results": {"notes": ["No lower state came from starting with parallel spins."]}, "run_times": {"relaxation_and_ground_state": ["The learned potential PET-MAD, first guess at the structure, which DFT may not use (11 atoms): 10 s on 4 vCPUs (AMD EPYC).", "Our DFT code, r²SCAN single point, 5 runs (11 atoms): from 12 s (160 k-points, light settings) to 24 s (432 k-points) on 4 vCPUs (AMD EPYC), summing to 93 s.", "Our DFT code, r²SCAN relaxation (11 atoms, 192 k-points, 5 steps): 13 s on 16 vCPUs (AMD EPYC).", "Our DFT code, r²SCAN single point with band energies (11 atoms, 240 k-points, bands at 171 k-points): 13 s on 16 vCPUs (AMD EPYC).", "Our DFT code, r²SCAN single point with density of states (11 atoms, 135 k-points, 1,080-point k-mesh for the density of states): 11 s on 16 vCPUs (AMD EPYC).", "Our DFT code, r²SCAN+SOC single point with density of states (11 atoms, 135 k-points, 1,080-point k-mesh for the density of states): 42 s on 16 vCPUs (AMD EPYC).", "Together these used 28 vCPU-minutes."]}}